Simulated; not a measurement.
{"formula": "Cs2ThCl8", "space_group": "C2/m", "property": "electric field gradients and quadrupole couplings", "method": {"name": "r²SCAN+rVV10", "program": "dft", "known_error": "In our tests on 74 crystals, 83 quadrupole couplings of various elements lay typically 10% from the measured ones, and within 25% four times in five, though small ones can be far off."}, "notes": ["The gradients are for atoms at rest. Vzz is the tensor's principal value of largest size. A coupling is the size of eQVzz/h, for the isotope's tabulated quadrupole moment Q (Stone, IAEA, INDC(NDS)-0833, 2021). A site's number counts its element's sites in the structure's order.", "Spin–orbit coupling is left out, which can move the gradients at and beside Th. In our tests it moved some heavy elements' by next to nothing, and Bi's in Bi₂Se₃ by over half.", "We haven't compared a gradient at Th with measurement, so the known error doesn't cover it.", "The remaining notes are on the crystal's structure and ground state.", "The gap of a halide in r²SCAN+rVV10 is typically 25 to 35% too narrow, by our tests."], "caution": "The crystal's structure or ground state is in some doubt; see the notes after the results.", "structure": {"cell": {"a": 10.291, "b": 9.297, "c": 8.716, "beta": 112.5}, "sites": [["Cs", "4i", 0.2285, 0, 0.6305], ["Th", "2a", 0, 0, 0], ["Cl", "4i", 0.2701, 0, 0.0322], ["Cl", "4i", 0.4298, 0, 0.3782], ["Cl", "8j", 0.0561, 0.1916, 0.2499]], "relaxed_in": "r²SCAN+rVV10", "starting_structure": "a calculated one from the Alexandria database"}, "values": {"sites": {"Cs": {"Vzz_1e21_V_per_m2": -4.99, "asymmetry": 0.59, "isotope": "133Cs", "quadrupole_coupling_size_MHz": 0.414, "highest_NQR_line_MHz": 0.086}, "Th": {"Vzz_1e21_V_per_m2": 17.2, "asymmetry": 0.63, "isotope": "229Th", "quadrupole_coupling_size_MHz": 1296, "highest_NQR_line_MHz": 364}, "Cl1": {"Vzz_1e21_V_per_m2": -3.72, "asymmetry": 0.68, "Vzz_axis": "along b", "isotope": "35Cl", "quadrupole_coupling_size_MHz": 7.34, "highest_NQR_line_MHz": 3.95}, "Cl2": {"Vzz_1e21_V_per_m2": 51.7, "asymmetry": 0.06, "Vzz_axis": "towards a neighbouring Cl", "isotope": "35Cl", "quadrupole_coupling_size_MHz": 102, "highest_NQR_line_MHz": 51.1}, "Cl3": {"Vzz_1e21_V_per_m2": 2.91, "asymmetry": 0.73, "Vzz_axis": "towards a neighbouring Th", "isotope": "35Cl", "quadrupole_coupling_size_MHz": 5.74, "highest_NQR_line_MHz": 3.12}}}, "ground_state": {"method": "r²SCAN+rVV10", "program": "dft", "energy_above_hull_meV_per_atom": 67, "magnetic_order": "none"}, "notes_on_the_results": {"notes": ["By Löwdin's projections, Cl1's p orbital along the axis of Vzz holds 1.86 electrons, and the two across it 1.76 each on average; Cl2's p orbital along the axis of Vzz holds 1.11 electrons, and the two across it 1.94 each on average; Cl3's p orbital along the axis of Vzz holds 1.75 electrons, and the two across it 1.84 each on average. These counts move charge from anions to cations, so they compare only between sites with like neighbours, and to about 0.03 electron. In our tests such counts followed large changes of a gradient, but not always those of about 10%.", "The remaining notes are on the crystal's structure and ground state.", "The crystal's relaxation moved far from the starting structure."]}, "run_times": {"this_property": ["r²SCAN+rVV10 single point with electric field gradients (11 atoms, 96 k-points): 5 s on 16 vCPUs (AMD EPYC).", "r²SCAN+rVV10 single point (11 atoms, 96 k-points): 12 s on 16 vCPUs (Intel Xeon).", "Together these used 4.5 vCPU-minutes."]}}